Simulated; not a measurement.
{"formula": "SrZnAsI", "space_group": "R-3m", "property": "relaxed structure and formation energy", "method": {"name": "r²SCAN+rVV10", "program": "dft", "known_error": "On layered crystals in our tests, it missed measured formation enthalpies by 0.08 eV per atom and volumes by 1.9% on average. Its competing phases and elements may have used any of our builds. Put on one zero, their energies agreed within 0.13 meV per atom in nine of ten, but about one magnetic run in fifty ended in another state."}, "notes": ["The values with spin–orbit coupling rest on a further run, with no atom moved. All the others leave it out.", "The hull is built from a list of measured and predicted phases of these elements, in the same method. Most of those were relaxed by a learned potential and then loosely by DFT, which in a few left the potential's cell as it was.", "Our list of phases has no other structure of this formula, so none was compared.", "With spin–orbit coupling a gap in r²SCAN+rVV10 is usually too narrow, so it needn't be nearer the real one than the gap without."], "caution": "Some of these results are doubtful; see the notes after them.", "structure": {"cell": {"a": 4.312, "c": 43.943}, "sites": [["Sr", "6c", 0, 0, 0.0811], ["Zn", "6c", 0, 0, 0.3122], ["As", "6c", 0, 0, 0.3705], ["I", "6c", 0, 0, 0.2061]], "relaxed_in": "r²SCAN+rVV10", "before_relaxation": {"source": "a calculated one from the Alexandria database", "space_group": "R-3m", "cell": {"a": 4.387, "c": 46.273}, "sites": [["Sr", "6c", 0, 0, 0.0778], ["Zn", "6c", 0, 0, 0.313], ["As", "6c", 0, 0, 0.3691], ["I", "6c", 0, 0, 0.2119]]}}, "values": {"formation_energy_eV_per_atom": -1.192, "energy_above_hull_meV_per_atom": 45, "cohesive_energy_eV_per_atom": 3.23, "band_gap_eV": 0.77, "gap_is_direct": true, "least_direct_gap_eV": 0.77, "density_g_per_cm3": 5.0, "volume_Å3_per_atom": 29.49, "magnetic_order": "none", "formation_energy_with_spin_orbit_eV_per_atom": -1.185, "band_gap_with_spin_orbit_eV": 0.66, "least_direct_gap_with_spin_orbit_eV": 0.66, "dimensions_of_bonding": 2, "is_polar": false, "nearest_neighbours_Å": {"Zn–As": 2.56, "Sr–As": 3.15, "Sr–I": 3.21}, "neighbours": {"Sr": "3 As at 3.15 Å and 3 I at 3.21 Å [SrAs₃I₃ octahedron, angles 84 to 95°]", "Zn": "4 As (1 at 2.56 and 3 at 2.59 Å) and 3 Zn at 3.11 Å [ZnAs₄ tetrahedron, angles 106 to 113°]", "As": "4 Zn (1 at 2.56 and 3 at 2.59 Å) and 3 Sr at 3.15 Å", "I": "3 Sr at 3.21 Å"}, "shortest_distances_of_other_pairs_Å": {"Sr–Zn": 3.63}, "lowest_mixture_of_other_formulas": [{"formula": "SrZn2As2", "space_group": "P-3m1", "share_of_atoms": 0.625, "formation_energy_eV_per_atom": -0.813, "structure_is_from": "the Materials Project"}, {"formula": "SrI2", "space_group": "Pnma", "share_of_atoms": 0.375, "formation_energy_eV_per_atom": -1.944, "structure_is_from": "the Materials Project"}], "energy_above_that_mixture_meV_per_atom": 45}, "notes_on_the_results": {"notes": ["DFT reaches this structure both by itself and after a learned potential has taken the relaxation's first steps. No distortion of lower symmetry was looked for, except any that an order of spins or orbitals brings, so the crystal may be unstable against one.", "Through its 3 As and 3 I, Sr shares edges with 6 Sr and 3 Zn, and corners with 6 Zn. Through its 4 As, Zn shares edges with 3 Sr and 3 Zn, and corners with 6 Sr and 6 Zn (Zn–As–Zn 113°).", "The strongest bonds, judged by their lengths, form layers, and the shortest contact between those is I–I at 4.27 Å.", "The formation energy is relative to fcc Sr (ferromagnetic in r²SCAN+rVV10, unlike the real metal; the moments lower that metal by about 8 meV per Sr atom), hcp Zn, grey As and solid I₂.", "No moments survive from a start with parallel spins.", "The band gap is direct, at Γ. The conduction bands are as low at the zone-boundary point k = (0, 0, 1.5), to within 0.01 eV. Here k is in the reciprocal axes of the conventional cell.", "At its size, the gap in r²SCAN+rVV10 is typically 20 to 40% too narrow, by our tests, and can be under half the real one."]}, "run_times": {"relaxation_and_ground_state": ["The learned potential PET-MAD, first guess at the structure, which DFT may not use (8 atoms): 8 s on 4 vCPUs (AMD EPYC).", "r²SCAN+rVV10 single point, 5 runs (8 atoms): from 8 s (64 k-points) to 18 s (49 k-points, spin-polarised) on 4 vCPUs (Intel Xeon), summing to 55 s.", "r²SCAN+rVV10 relaxation, 2 runs (8 atoms): 9 s (49 k-points, 6 steps) and 13 s (100 k-points, 7 steps) on 4 vCPUs (Intel Xeon).", "r²SCAN+rVV10 relaxation (8 atoms, 196 k-points, 2 steps): 6 s on 16 vCPUs (Intel Xeon).", "r²SCAN+rVV10 single point with band energies (8 atoms, 98 k-points, bands at 88 k-points): 19 s on 16 vCPUs (Intel Xeon).", "r²SCAN+rVV10 single point with band energies (8 atoms, 98 k-points, bands at 13 k-points): 13 s on 4 vCPUs (Intel Xeon).", "r²SCAN+rVV10+SOC single point with band energies, 2 runs (8 atoms, 64 k-points): 11 s (bands at 6 k-points) and 47 s (with a search for the band edges over many further k-points) on 16 vCPUs (Intel Xeon).", "Together these used 29 vCPU-minutes."]}}